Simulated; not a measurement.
{"formula": "ScMnSi2", "space_group": "Pbam", "property": "relaxed structure and formation energy", "method": {"name": "r²SCAN", "program": "dft", "known_error": "On magnetic metals in our tests, it missed measured formation enthalpies by 0.08 eV per atom and volumes by 2% on average. Its competing phases and elements may have used one too. Put on one zero, their energies agreed within 0.13 meV per atom in nine of ten, but about one magnetic run in fifty ended in another state."}, "notes": ["A learned potential took the relaxation's first steps, and DFT finished it. No distortion of lower symmetry was looked for, except any that an order of spins or orbitals brings, so the crystal may be unstable against one.", "The hull is built from a list of measured and predicted phases of these elements, in the same method. Most of those were relaxed by a learned potential and then loosely by DFT, which in a few left the potential's cell as it was.", "In our tests the cohesive energies of 22 transition metals missed by 0.4 eV per atom on average, and a compound carries its elements' errors in proportion.", "The states at the Fermi level are averaged over about 0.1 eV.", "A label such as Sc1 counts that element's sites, in the structure's order.", "Our list of phases has no other structure of this formula, so none was compared.", "r²SCAN can give a metal moments that are too large, or that the real one lacks, and can choose the wrong order."], "values": {"formation_energy_eV_per_atom": -0.594, "energy_above_hull_meV_per_atom": 7, "cohesive_energy_eV_per_atom": 4.74, "band_gap_eV": 0.0, "states_at_fermi_level_per_eV_per_atom": 0.29, "unenhanced_sommerfeld_coefficient_mJ_per_K2_per_mol_of_atoms": 0.68, "density_g_per_cm3": 4.36, "volume_Å3_per_atom": 14.85, "magnetic_order": "antiferromagnetic", "kind_of_order_is_decided_in_this_method": true, "net_moment_μB_per_formula_unit": 0.0, "dimensions_of_bonding": 3, "is_polar": false, "nearest_neighbours_Å": {"Mn–Si": 2.37, "Si–Si": 2.38, "Sc–Si": 2.73}, "neighbours": {"Sc1": "7 Si at 2.75 to 2.86 Å, 6 Mn (2 at 3.00 and 4 at 3.12 Å) and 4 Sc (2 at 3.30 and 2 at 3.33 Å)", "Sc2": "8 Si at 2.73 to 2.90 Å, 4 Mn at 3.00 to 3.06 Å and 3 Sc (1 at 3.30 and 2 at 3.33 Å)", "Mn1": "6 Si (2 at 2.44, 2 at 2.46 and 2 at 2.49 Å), 2 Mn at 2.61 Å and 4 Sc (2 at 3.00 and 2 at 3.02 Å) [distorted icosahedron]", "Mn2": "6 Si at 2.37 to 2.54 Å, 1 Mn at 2.61 Å and 5 Sc at 3.00 to 3.12 Å [distorted icosahedron]", "Si1": "2 Mn at 2.40 Å, 2 Si at 2.45 and 2.79 Å and 6 Sc (2 at 2.76, 2 at 2.83 and 2 at 2.84 Å)", "Si2": "4 Mn (2 at 2.47 and 2 at 2.49 Å), 5 Sc at 2.73 to 2.86 Å and 1 Si at 2.79 Å", "Si3": "2 Mn at 2.37 Å, 2 Si at 2.41 and 2.89 Å and 4 Sc (2 at 2.85 and 2 at 2.88 Å)", "Si4": "4 Mn (2 at 2.44 and 2 at 2.49 Å), 4 Si (1 at 2.67, 2 at 2.82 and 1 at 2.89 Å) and 2 Sc at 2.90 Å", "Si5": "2 Si at 2.38 and 2.82 Å, 3 Mn (1 at 2.46, 1 at 2.49 and 1 at 2.54 Å) and 3 Sc (1 at 2.75 and 2 at 2.81 Å)"}, "lowest_mixture_of_other_formulas": [{"formula": "MnSi", "space_group": "P2_13", "share_of_atoms": 0.5, "formation_energy_eV_per_atom": -0.332, "structure_is_from": "the Materials Project"}, {"formula": "ScSi", "space_group": "Cmcm", "share_of_atoms": 0.5, "formation_energy_eV_per_atom": -0.87, "structure_is_from": "the Materials Project"}], "energy_above_that_mixture_meV_per_atom": 7}, "structure": {"cell": {"a": 9.161, "b": 9.865, "c": 7.885}, "sites": [["Sc", "4g", 0.1657, 0.1772, 0], ["Sc", "8i", 0.174, 0.4514, 0.2466], ["Mn", "4e", 0, 0, 0.2411], ["Mn", "8i", 0.0832, 0.7471, 0.2529], ["Si", "4g", 0.0397, 0.6186, 0], ["Si", "4g", 0.1278, 0.8892, 0], ["Si", "4h", 0.0402, 0.6165, 0.5], ["Si", "4h", 0.1023, 0.9035, 0.5], ["Si", "8i", 0.1624, 0.1785, 0.3493]], "relaxed_in": "r²SCAN", "before_relaxation": {"source": "a calculated one from the Materials Project", "space_group": "Pbam", "cell": {"a": 9.022, "b": 9.741, "c": 7.872}, "sites": [["Sc", "4g", 0.1673, 0.1763, 0], ["Sc", "8i", 0.172, 0.4523, 0.2473], ["Mn", "4e", 0, 0, 0.2452], ["Mn", "8i", 0.0808, 0.746, 0.2483], ["Si", "4g", 0.0381, 0.6217, 0], ["Si", "4g", 0.1267, 0.8903, 0], ["Si", "4h", 0.0428, 0.6279, 0.5], ["Si", "4h", 0.1103, 0.8935, 0.5], ["Si", "8i", 0.1676, 0.1818, 0.3476]]}}, "notes_on_the_results": {"notes": ["The formation energy is relative to hcp Sc (ferromagnetic in r²SCAN, unlike the real metal; the moments lower it by about 40 meV per atom), antiferromagnetic δ-Mn (lower in r²SCAN than its usual form) and diamond Si.", "The relaxed crystal is itself among the listed phases, one from the Materials Project, and the Materials Project or the COD lists a sample in its space group."]}, "run_times": {"relaxation_and_ground_state": ["The learned potential PET-OMat, first guess at the structure, which DFT may not use (48 atoms): 7 s on 4 vCPUs (AMD EPYC).", "r²SCAN single point, 37 runs: from 25 s (48 atoms, 72 k-points, light settings) to 3.5 min (96 atoms, 80 k-points, spin-polarised) on 16 vCPUs (AMD EPYC), summing to 57 min.", "r²SCAN relaxation, 6 runs (spin-polarised): from 92 s (48 atoms, 54 k-points, 7 steps) to 6.8 min (96 atoms, 36 k-points, 10 steps) on 16 vCPUs (AMD EPYC), summing to 21 min.", "r²SCAN single point, with its SCF unconverged, 35 runs (spin-polarised, light settings): from 8.9 min to 33 min (both of those: 48 atoms, 72 k-points) on 16 vCPUs, summing to 11 h.", "r²SCAN single point, 41 runs (spin-polarised, light settings): from 6.2 min to 48 min (both of those: 48 atoms, 72 k-points) on 32 vCPUs, summing to 11 h.", "r²SCAN single point, 3 runs (48 atoms, 72 k-points, spin-polarised, light settings): 4.3 to 4.9 min each on 16 vCPUs (AMD EPYC), summing to 14 min.", "r²SCAN single point with band energies (96 atoms, 80 k-points, bands at 66 k-points, spin-polarised): 8.1 min on 16 vCPUs (AMD EPYC).", "Together these used 571 vCPU-hours."]}}